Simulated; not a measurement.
{"formula": "La2AgIrO6", "space_group": "R-3", "property": "orbital make-up of the electronic states", "method": {"name": "r²SCAN, with Löwdin's projections of the states", "program": "our DFT code", "known_error": "In our tests on 61 crystals, our DFT code and VASP agreed within 0.05 eV on a centre and 1 point on a share nine times in ten, but another choice of orbitals often changes a share by 10 to 60% of itself, and typically moves a centre by 0.1 eV, or by 0.3 for an early metal's d and 0.7 for a metal's p."}, "notes": ["Our DFT code projects the states on free atoms' orbitals, made orthogonal by Löwdin's method, and our own script averages over energy, so counts and shares are approximate.", "A shell's centre is the mean energy of the middle 80% of its filled states, over all its element's atoms, and its marks are the means around their 10% and 90% points. Its count includes its share of the bonds, so a formally empty shell has one too.", "What a shell has below the lowest energy that is counted, as in the 2s bands of N, O and F, is left out, so its count can be short.", "Energies are from the valence-band top, and states are counted down to −12 eV. A shell may have gaps between its marks, so its centre is a mean and needn't be a level. Weight in a distant band can pull a mark far out, and the centre too.", "The shares of the highest filled and the lowest empty state are means over any states that are degenerate with them. Those within 0.3 eV can differ, since a flatter band nearby can outweigh that state.", "The rest of the states lies in shells that aren't named, such as most elements' outer s, or in no orbital, as between the atoms. Most metals' empty p shells aren't projected on, so their neighbours' counts and shares take in part of that weight.", "The d shell of La is wide enough to take in part of the neighbours' states, so its weight in the filled states can be too high.", "The f shell of La is empty in the free atom, so its count is mixed in from other states, and its weight in the filled states depends much on the projection.", "These states are calculated without spin–orbit coupling, which would split Ir 5d, and could mix or swap the make-up of the band edges.", "The remaining notes are on the crystal's structure and ground state.", "The ground state's two gaps alone don't show whether spin–orbit coupling has inverted the bands.", "With spin–orbit coupling a gap in r²SCAN is usually too narrow, unless the bands are inverted, so it needn't be nearer the real one than the gap without.", "The magnetic orders were compared without spin–orbit coupling, which is strong on Ir, and can change which is lowest.", "r²SCAN can choose the wrong magnetic order, or give one to a crystal that really has none."], "caution": "The crystal's structure or ground state is in some doubt; see the notes after the results.", "structure": {"cell": {"a": 6.017, "c": 13.226}, "sites": [["Ag", "3a", 0, 0, 0], ["La", "6c", 0, 0, 0.2594], ["Ir", "3b", 0, 0, 0.5], ["O", "18f", 0.0348, 0.288, 0.5832]], "relaxed_in": "r²SCAN", "starting_structure": "a calculated one from the Alexandria database"}, "values": {"filled_shells": {"Ag 4d": {"electrons_per_atom": 9.7, "centre_eV": -2.75, "lower_mark_eV": -4.6, "upper_mark_eV": -0.9}, "La 5d": {"electrons_per_atom": 1.1, "centre_eV": -4.0, "lower_mark_eV": -6.3, "upper_mark_eV": -1.4}, "La 4f": {"electrons_per_atom": 0.2, "centre_eV": -2.91, "lower_mark_eV": -5.4, "upper_mark_eV": -0.7}, "Ir 5d": {"electrons_per_atom": 6.4, "centre_eV": -4.36, "lower_mark_eV": -6.6, "upper_mark_eV": -0.3}, "O 2p": {"electrons_per_atom": 4.8, "centre_eV": -3.6, "lower_mark_eV": -6.3, "upper_mark_eV": -1.3}}, "shares_within_0.3_eV_of_the_valence_band_top_percent": {"Ir 5d": 46, "O 2p": 42, "La 5d": 4, "Ag 4d": 3, "La 4f": 2, "the rest": 3}, "shares_within_0.3_eV_of_the_conduction_band_bottom_percent": {"Ir 5d": 52, "O 2p": 34, "Ag 4d": 5, "La 5d": 4, "La 4f": 1, "the rest": 4}, "shares_of_the_highest_filled_state_percent": {"Ir 5d": 45, "O 2p": 44, "Ag 4d": 4, "La 5d": 3, "La 4f": 2, "the rest": 3}, "shares_of_the_lowest_empty_state_percent": {"Ir 5d": 55, "O 2p": 30, "La 5d": 4, "Ag 4d": 3, "La 4f": 1, "the rest": 6}}, "ground_state": {"method": "r²SCAN", "program": "our DFT code", "energy_above_hull_meV_per_atom": 62, "magnetic_order": "antiferromagnetic"}, "notes_on_the_results": {"notes": ["The remaining notes are on the crystal's structure and ground state.", "Without a U, the gap in r²SCAN of a compound with moments on an open d shell can be several times too narrow."]}, "run_times": {"this_property": ["Our DFT code, r²SCAN single point with density of states (20 atoms, 108 k-points, 792-point k-mesh for the density of states, spin-polarised): 2.7 min on 16 vCPUs (AMD EPYC)."]}}